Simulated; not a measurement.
{"formula": "Ir3Te2Se4", "space_group": "C2/m", "property": "electric field gradients and quadrupole couplings", "method": {"name": "r²SCAN", "program": "dft", "known_error": "These runs use's own PAW data, which differ from the ground state's."}, "notes": ["The gradients are for atoms at rest. Vzz is the tensor's principal value of largest size. A coupling is the size of eQVzz/h, for the isotope's tabulated quadrupole moment Q (Stone, IAEA, INDC(NDS)-0833, 2021). A site's number counts its element's sites in the structure's order.", "Spin–orbit coupling is left out, which can move the gradients at and beside Ir and Te. In our tests it moved some heavy elements' by next to nothing, and Bi's in Bi₂Se₃ by over half."], "caution": "Some of these results are doubtful; see the notes after them.", "values": {"sites": {"Ir1": {"Vzz_1e21_V_per_m2": -7.98, "asymmetry": 0.88, "Vzz_axis": "along b", "isotope": "191Ir", "quadrupole_coupling_size_MHz": 157, "highest_NQR_line_MHz": 88.2}, "Ir2": {"Vzz_1e21_V_per_m2": -8.99, "asymmetry": 0.62, "Vzz_axis": "along b", "isotope": "191Ir", "quadrupole_coupling_size_MHz": 177, "highest_NQR_line_MHz": 94.2}, "Te": {"Vzz_1e21_V_per_m2": 32.3, "asymmetry": 0.15}, "Se1": {"Vzz_1e21_V_per_m2": 15.3, "asymmetry": 1.0}, "Se2": {"Vzz_1e21_V_per_m2": 8.82, "asymmetry": 0.89}}}, "structure": {"cell": {"a": 19.025, "b": 3.852, "c": 5.27, "beta": 92.65}, "sites": [["Ir", "2a", 0, 0, 0], ["Ir", "4i", 0.3367, 0, 0.5147], ["Te", "4i", 0.4529, 0, 0.2819], ["Se", "4i", 0.1234, 0, 0.2109], ["Se", "4i", 0.2203, 0, 0.7255]], "relaxed_in": "r²SCAN", "starting_structure": "a calculated one from the Open Quantum Materials Database"}, "ground_state": {"method": "r²SCAN", "program": "dft", "energy_above_hull_meV_per_atom": 25, "magnetic_order": "none"}, "notes_on_the_results": {"notes": ["By Löwdin's projections in the DFT code, Ir1's d orbitals hold 8.07 electrons, and dxy + dx²−y² − (dxz + dyz)/2 − dz² is −0.06, with z along the axis of Vzz; Ir2's d orbitals hold 7.96 electrons, and dxy + dx²−y² − (dxz + dyz)/2 − dz² is +0.05, with z along the axis of Vzz. These counts move charge from anions to cations, so they compare only between sites with like neighbours, and to about 0.03 electron. A positive imbalance makes Vzz more positive, but uneven p orbitals, which aren't counted, often outweigh it.", "The gradient at Ir1 and Ir2 is less sure than the known error says.", "At Te, Se1 and Se2, a coarser mesh of k-points may change the gradient by up to a quarter, or by 0.04 × 10²¹ V/m² where it is small.", "Where the asymmetry is near 1, Vzz's sign and axis say little."]}, "run_times": {"this_property": ["r²SCAN single point with electric field gradients (9 atoms, 2,160 k-points): 73 s on 16 vCPUs (Intel Xeon).", "r²SCAN single point with electric field gradients on a coarser k-mesh as a check (9 atoms, 1,080 k-points): 2.4 min on 4 vCPUs (Intel Xeon).", "r²SCAN single point (9 atoms, 480 k-points): 9 s on 16 vCPUs (AMD EPYC).", "Together these used 32 vCPU-minutes."]}}